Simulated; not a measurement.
{"material": "amorphous SiO₂/largely crystalline HfO₂ with an oxide layer of 75% Ge and 25% Be", "family": "dipole layers between amorphous silica and largely crystalline hafnia", "design": {"dopant": "Ge", "codopant": "Be", "share": 25}, "added_cations_1e14_per_cm2": {"Be": 1.81, "Ge": 5.44}, "method": "Learned potentials made this structure. NEP89 quenched the two films, and PET-MAD relaxed them, and then, with every mass set to 25 u, melted the middle of the stack at 5000 K, held it at 3200 K for 4.5 ps, cooled it to 1400 K in 9 ps and then to 100 K, and relaxed it. r²SCAN at 500 eV (PAW, Γ point, dipole correction) then relaxed it for up to 12 steps, towards 0.12 eV/Å. Atoms tagged 0 stayed where the potentials put them, and those tagged 2 moved as one body. The undoped stacks' and crystalline oxides' values were calculated beforehand in the DFT code, with the same PAW files. A threshold shift is the vacuum step of a blank, which is the same stack with a layer of HfO₂, less this stack's.", "check_against_measurements": "This method missed its check: for six elements, differences between mean shifts were 0.32 V off, where 0.25 was allowed and predicting no change gives 0.44. That supports a large change's direction, and not its size. The other quantities are unchecked. No measured shift was compared for Be. No measured shift was compared for Ge.", "limits": "There is no silicon channel, gate metal or fixed charge, and the layer was put at the interface by hand. The potentials have no explicit long-range electrostatics. PET-MAD's energies favour large dipoles more than r²SCAN's do, so it probably exaggerates differences between layers. The slab's free faces can set its gap. The melt's height is fixed by an assumed volume for each oxide, which the added thickness mostly repeats.", "note": "This is one small glass. Its step scatters from glass to glass by 0.6 to 1.2 V, depending on the layer, so only the mean of many is a prediction. A state's shares are as the DFT code divides it among the atoms, and another division would give other shares.", "zero_of_the_shifts": "The blank only adds HfO₂ to HfO₂, which should shift nothing, yet its vacuum step lies 0.26 ± 0.05 V from that of the stack with no layer, for an unknown cause. So the zero of these shifts is unsure by about that much, and those from the blank were mostly more negative than the measured ones. This layer's mean shift is negative from the blank and positive from the stack with no layer, so the calculation doesn't show which way it moves a threshold.", "threshold_shift_of_all_cells_V": {"mean": -0.013, "standard_error": 0.083, "cells": 125, "mean_from_the_stack_with_no_layer": 0.26}, "r2SCAN": {"vacuum_step_hafnia_less_silica_eV": -1.258, "slab_gap_eV": 3.777, "highest_filled_state_shares": {"O": 0.95, "Si": 0.0, "Hf": 0.05, "Be": 0.0, "Ge": 0.0}, "lowest_empty_state_shares": {"O": 0.6, "Si": 0.03, "Hf": 0.19, "Be": 0.01, "Ge": 0.16}, "threshold_shift_V": -0.6, "largest_force_left_eV_per_angstrom": 0.113, "dopants": {"Be": {"effective_coordination_number": 2.89, "oxygen_bond_angstrom": 1.546, "share_of_its_oxygens_on_Si": 0.33, "share_of_its_oxygens_on_Hf": 0.5}, "Ge": {"effective_coordination_number": 4.06, "oxygen_bond_angstrom": 1.76, "share_of_its_oxygens_on_Si": 0.29, "share_of_its_oxygens_on_Hf": 0.75}}, "Si_O_Si_bridges": 43, "oxygens_on_one_Si": 10, "O_O_bonds": 0}, "structure_from_the_learned_potentials": {"cell_angstrom": [10.5, 10.5, 29.0], "elements": "O O Si O Si O O O O O Si Si O O O O O O O Si O O Si O O O O O Si O O O O Si O Si O Si O O Si O O O Si O O O Si O Si Si Si Si Si O O O O O O O O O Si Si Si Si O Si O Si Hf O O O Hf Hf O O O O O O Hf Hf O O O O O O O O O O O O O O O Hf Hf O O Hf Hf O O Hf Hf O O O Hf O O Hf Hf Hf O Hf O O O O O Hf O O Hf Hf O Hf O O O O Hf Hf O O Hf Hf Be Ge O O O Ge Be O O O O O O O Ge Ge Ge O Ge O O O", "tags": "0001001101111000001110110011010100000101011001001011111111001111100000001122122121212221211112212222221121111222212211221121211222112111121211121111111111111111111111", "positions_angstrom": [[3.497, 2.172, 6.319], [4.709, 10.22, 8.646], [0.591, 2.062, 8.681], [7.42, 2.54, 9.389], [2.102, 1.363, 6.329], [1.678, 7.81, 5.221], [0.888, 2.254, 10.257], [3.214, 4.389, 12.026], [9.574, 1.588, 8.337], [8.813, 0.496, 10.491], [6.85, 3.975, 9.78], [9.02, 5.559, 11.532], [5.439, 3.848, 10.58], [1.025, 2.388, 5.664], [9.637, 4.157, 6.412], [4.038, 8.484, 5.873], [7.383, 0.137, 8.288], [5.687, 0.768, 6.479], [4.553, 8.77, 10.763], [4.663, 4.924, 11.504], [9.958, 6.209, 10.392], [10.448, 8.305, 8.954], [4.582, 1.012, 9.622], [7.951, 4.583, 10.818], [1.365, 6.654, 7.602], [8.922, 6.267, 8.033], [8.051, 7.929, 9.971], [2.335, 7.782, 9.868], [2.509, 8.99, 5.979], [6.782, 9.027, 12.045], [2.26, 10.498, 5.454], [3.175, 1.071, 10.414], [4.19, 7.248, 8.25], [8.236, 1.189, 9.156], [9.948, 6.637, 5.686], [6.011, 10.142, 7.62], [7.526, 5.428, 5.992], [3.943, 7.569, 9.867], [5.747, 3.474, 6.394], [1.354, 0.037, 16.756], [4.978, 2.168, 6.934], [6.525, 2.16, 13.692], [10.084, 4.872, 12.555], [4.911, 2.234, 8.577], [9.001, 5.64, 6.541], [6.946, 4.511, 15.044], [5.216, 6.1, 6.354], [1.629, 1.094, 7.878], [1.824, 1.374, 11.255], [0.963, 3.523, 8.041], [5.417, 9.824, 11.655], [9.328, 7.195, 9.269], [2.872, 10.135, 16.194], [2.832, 3.445, 13.287], [8.072, 8.2, 11.593], [4.433, 6.256, 10.67], [8.201, 6.741, 12.31], [2.191, 2.105, 12.665], [6.573, 4.87, 8.447], [2.074, 9.091, 7.532], [5.734, 0.655, 10.714], [4.118, 3.253, 14.272], [9.228, 1.01, 12.971], [2.693, 9.315, 14.86], [9.721, 0.075, 11.763], [6.244, 4.941, 6.84], [4.938, 7.596, 6.882], [1.471, 7.997, 8.527], [6.199, 8.6, 7.154], [1.042, 6.544, 6.003], [1.518, 5.007, 5.719], [0.704, 3.779, 6.439], [9.645, 8.328, 19.846], [9.001, 9.966, 15.337], [6.3, 6.468, 21.964], [9.8, 3.945, 21.774], [6.067, 4.228, 19.562], [8.049, 5.352, 22.256], [8.045, 9.232, 23.709], [8.111, 10.455, 20.052], [6.299, 3.943, 21.772], [6.509, 2.342, 19.26], [2.799, 6.467, 21.965], [5.316, 7.789, 18.678], [4.548, 5.353, 22.255], [1.048, 0.105, 22.241], [8.052, 6.793, 23.776], [10.006, 8.672, 17.888], [9.798, 1.224, 21.955], [3.722, 1.054, 16.279], [8.226, 7.352, 16.321], [9.714, 2.505, 19.125], [6.95, 10.002, 17.774], [4.546, 9.232, 23.713], [4.549, 6.792, 23.779], [9.787, 2.554, 15.265], [6.296, 9.196, 21.76], [4.547, 3.979, 23.725], [9.799, 6.47, 21.954], [4.547, 1.537, 23.77], [9.799, 9.199, 21.758], [6.3, 7.942, 23.346], [7.121, 8.97, 16.043], [2.734, 0.999, 18.862], [2.799, 9.193, 21.759], [9.971, 6.733, 16.934], [9.822, 4.547, 19.47], [3.412, 9.178, 17.445], [5.394, 8.063, 15.833], [1.048, 5.353, 22.254], [9.799, 7.94, 23.341], [1.05, 3.979, 23.726], [1.048, 1.536, 23.772], [1.134, 5.014, 20.167], [2.799, 7.942, 23.346], [2.798, 1.22, 21.954], [7.839, 7.829, 20.022], [2.852, 9.404, 19.591], [9.799, 2.686, 23.354], [6.298, 2.685, 23.352], [1.681, 4.209, 14.221], [0.67, 1.227, 18.574], [8.047, 3.978, 23.728], [7.964, 4.905, 20.119], [2.797, 3.943, 21.77], [4.443, 5.329, 20.087], [9.398, 9.011, 12.042], [4.547, 0.104, 22.24], [1.044, 6.792, 23.776], [6.298, 1.22, 21.958], [7.904, 1.262, 18.471], [0.455, 3.857, 16.072], [8.048, 1.537, 23.774], [2.716, 5.586, 18.935], [0.906, 10.166, 19.948], [4.785, 10.448, 12.972], [1.0, 5.158, 17.601], [1.047, 9.231, 23.712], [8.322, 1.346, 14.653], [8.048, 0.106, 22.24], [9.648, 0.585, 17.505], [9.842, 6.536, 18.993], [6.403, 9.121, 19.647], [2.798, 2.686, 23.35], [5.713, 0.708, 13.866], [10.323, 9.665, 16.445], [3.434, 6.269, 17.142], [5.618, 5.053, 12.821], [0.851, 0.12, 11.588], [5.81, 3.746, 13.966], [1.664, 8.19, 14.59], [3.977, 3.588, 18.269], [1.584, 2.591, 17.243], [7.508, 2.266, 16.618], [9.139, 4.537, 17.189], [1.603, 7.102, 13.476], [6.466, 4.858, 17.737], [10.324, 5.614, 15.179], [0.677, 5.693, 13.648], [3.319, 2.155, 17.643], [7.49, 4.043, 16.641], [6.679, 0.017, 14.833], [4.429, 7.646, 17.193], [0.52, 8.146, 15.707], [4.641, 10.117, 20.125], [2.347, 7.52, 19.364]]}, "structure_after_r2SCAN": {"cell_angstrom": [10.5, 10.5, 29.0], "elements": "O O Si O Si O O O O O Si Si O O O O O O O Si O O Si O O O O O Si O O O O Si O Si O Si O O Si O O O Si O O O Si O Si Si Si Si Si O O O O O O O O O Si Si Si Si O Si O Si Hf O O O Hf Hf O O O O O O Hf Hf O O O O O O O O O O O O O O O Hf Hf O O Hf Hf O O Hf Hf O O O Hf O O Hf Hf Hf O Hf O O O O O Hf O O Hf Hf O Hf O O O O Hf Hf O O Hf Hf Be Ge O O O Ge Be O O O O O O O Ge Ge Ge O Ge O O O", "tags": "0001001101111000001110110011010100000101011001001011111111001111100000001122122121212221211112212222221121111222212211221121211222112111121211121111111111111111111111", "positions_angstrom": [[3.497, 2.172, 6.319], [4.709, 10.22, 8.646], [0.591, 2.062, 8.681], [7.397, 2.528, 9.378], [2.102, 1.363, 6.329], [1.678, 7.81, 5.221], [0.881, 2.248, 10.255], [3.155, 4.32, 12.1], [9.574, 1.588, 8.337], [8.776, 0.526, 10.524], [6.795, 3.951, 9.772], [8.943, 5.528, 11.529], [5.375, 3.813, 10.562], [1.025, 2.388, 5.664], [9.637, 4.157, 6.412], [4.038, 8.484, 5.873], [7.383, 0.137, 8.288], [5.687, 0.768, 6.479], [4.581, 8.704, 10.718], [4.603, 4.841, 11.548], [9.91, 6.192, 10.415], [10.448, 8.305, 8.954], [4.555, 1.006, 9.62], [7.872, 4.573, 10.81], [1.365, 6.654, 7.602], [8.922, 6.267, 8.033], [8.023, 7.915, 9.947], [2.327, 7.747, 9.867], [2.509, 8.99, 5.979], [6.765, 9.04, 12.032], [2.26, 10.498, 5.454], [3.132, 1.026, 10.393], [4.19, 7.248, 8.25], [8.236, 1.189, 9.156], [9.948, 6.637, 5.686], [6.011, 10.142, 7.62], [7.526, 5.428, 5.992], [3.928, 7.499, 9.873], [5.747, 3.474, 6.394], [1.042, -0.316, 16.982], [4.978, 2.168, 6.934], [6.378, 1.933, 13.786], [9.931, 4.768, 12.568], [4.911, 2.234, 8.577], [9.001, 5.64, 6.541], [6.774, 4.258, 15.174], [5.216, 6.1, 6.354], [1.629, 1.094, 7.878], [1.781, 1.322, 11.241], [0.963, 3.523, 8.041], [5.369, 9.78, 11.638], [9.322, 7.192, 9.274], [2.564, 9.805, 16.408], [2.729, 3.35, 13.333], [8.026, 8.175, 11.569], [4.37, 6.191, 10.726], [8.116, 6.716, 12.288], [2.144, 2.017, 12.66], [6.573, 4.87, 8.447], [2.074, 9.091, 7.532], [5.673, 0.646, 10.745], [3.992, 3.116, 14.33], [9.112, 0.831, 13.074], [2.405, 9.051, 15.037], [9.654, 0.031, 11.792], [6.244, 4.941, 6.84], [4.938, 7.596, 6.882], [1.471, 7.997, 8.527], [6.199, 8.6, 7.154], [1.042, 6.544, 6.003], [1.518, 5.007, 5.719], [0.704, 3.779, 6.439], [9.266, 7.933, 19.977], [8.745, 9.657, 15.445], [5.89, 6.025, 22.105], [9.39, 3.502, 21.915], [5.659, 3.822, 19.68], [7.639, 4.91, 22.397], [7.635, 8.789, 23.851], [7.715, 10.068, 20.176], [5.889, 3.5, 21.913], [6.11, 1.938, 19.36], [2.389, 6.024, 22.106], [5.038, 7.372, 18.787], [4.139, 4.91, 22.397], [0.638, -0.338, 22.383], [7.642, 6.35, 23.917], [9.671, 8.301, 18.039], [9.388, 0.781, 22.097], [3.407, 0.721, 16.514], [7.926, 7.077, 16.409], [9.299, 2.129, 19.26], [6.588, 9.64, 17.878], [4.136, 8.79, 23.854], [4.139, 6.349, 23.92], [9.578, 2.217, 15.445], [5.886, 8.753, 21.901], [4.137, 3.536, 23.866], [9.389, 6.027, 22.095], [4.137, 1.094, 23.911], [9.389, 8.756, 21.899], [5.89, 7.499, 23.487], [6.79, 8.68, 16.119], [2.364, 0.648, 19.079], [2.389, 8.75, 21.9], [9.642, 6.401, 17.048], [9.402, 4.169, 19.614], [3.099, 8.802, 17.622], [5.067, 7.756, 15.957], [0.638, 4.91, 22.396], [9.389, 7.498, 23.482], [0.64, 3.536, 23.868], [0.638, 1.093, 23.914], [0.735, 4.597, 20.285], [2.389, 7.499, 23.488], [2.388, 0.777, 22.095], [7.465, 7.442, 20.161], [2.448, 9.028, 19.746], [9.389, 2.243, 23.495], [5.888, 2.243, 23.493], [1.512, 3.998, 14.275], [0.298, 0.885, 18.746], [7.637, 3.536, 23.869], [7.558, 4.505, 20.265], [2.387, 3.5, 21.912], [4.06, 4.951, 20.241], [9.373, 8.951, 11.996], [4.137, -0.339, 22.381], [0.634, 6.349, 23.917], [5.888, 0.777, 22.099], [7.536, 0.89, 18.593], [0.233, 3.563, 16.188], [7.638, 1.094, 23.915], [2.34, 5.242, 19.083], [0.501, 9.786, 20.099], [4.659, 10.313, 12.951], [0.727, 4.88, 17.675], [0.637, 8.789, 23.853], [8.142, 1.036, 14.757], [7.638, -0.336, 22.382], [9.304, 0.21, 17.662], [9.456, 6.145, 19.104], [6.036, 8.736, 19.779], [2.388, 2.243, 23.491], [5.544, 0.508, 13.93], [10.007, 9.318, 16.618], [3.145, 5.892, 17.298], [5.574, 4.861, 12.868], [0.776, 0.103, 11.583], [5.693, 3.544, 14.017], [1.393, 7.923, 14.776], [3.656, 3.222, 18.473], [1.25, 2.27, 17.456], [7.249, 1.921, 16.725], [8.871, 4.197, 17.306], [1.402, 6.859, 13.662], [6.156, 4.439, 17.87], [10.045, 5.289, 15.267], [0.464, 5.461, 13.785], [2.972, 1.794, 17.874], [7.223, 3.694, 16.767], [6.427, -0.244, 14.923], [4.129, 7.275, 17.32], [0.245, 7.826, 15.874], [4.25, 9.679, 20.265], [1.944, 7.148, 19.503]]}, "run_times": ["melt and quench of 2 cells with the learned potential PET-MAD, 64 runs (166 atoms): 2,776 to 7,722 s each on 4 vCPUs (AMD EPYC, Intel Xeon).", "r²SCAN relaxation, 128 runs (166 atoms): 108 to 814 s each on 16 vCPUs (AMD EPYC, Intel Xeon).", "HSE06 single point, 4 runs (166 atoms): 473 to 689 s each on 16 vCPUs (AMD EPYC)."]}